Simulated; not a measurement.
{"formula": "Sc5ZrNi4", "space_group": "P4/mmm", "property": "magnetic ground state among collinear orders", "method": {"name": "r²SCAN", "program": "dft", "known_error": "On metals with no moment on V to Ni or in an f shell in our tests, it told rightly whether a magnet has a net moment or is an antiferromagnet in 4 of 7, gave moments to 7 of 18 that have no magnetic order, and made weak magnets' moments several times too large. Its competing phases and elements may have used any of our builds. Put on one zero, their energies agreed within 0.13 meV per atom in nine of ten, but about one magnetic run in fifty ended in another state."}, "notes": ["The moments are spins alone, and a site's is that within a sphere whose radius is about 0.4 of its atom's shortest bond.", "A label such as Ni2 counts that element's sites, in the structure's order."], "caution": "Some of these results are doubtful; see the notes after them.", "values": {"magnetic_order": "antiferromagnetic", "kind_of_order_is_decided_in_this_method": false, "net_moment_μB_per_formula_unit": 0.0, "site_moments_μB": {"Zr": [0.23, -0.23], "Ni2": [0.05, -0.05]}}, "structure": {"cell": {"a": 3.158, "c": 17.252}, "sites": [["Sc", "1a", 0, 0, 0], ["Sc", "2g", 0, 0, 0.1826], ["Sc", "2g", 0, 0, 0.3634], ["Zr", "1d", 0.5, 0.5, 0.5], ["Ni", "2h", 0.5, 0.5, 0.0914], ["Ni", "2h", 0.5, 0.5, 0.2727]], "relaxed_in": "r²SCAN", "starting_structure": "a calculated one from the Alexandria database"}, "ground_state": {"method": "r²SCAN", "program": "dft", "energy_above_hull_meV_per_atom": 38}, "notes_on_the_results": {"notes": ["The magnetic order is undecided, since the lowest states are too close to rank with confidence. The values are for one of them. Spins are opposed in all of the Zr–Zr pairs at 3.16 Å and in none at 4.47 Å. The spins form alternating (111) layers, 2.2 Å apart. Only some starts reach its moments, and DFT often gives such a metal moments that the real one lacks, so this one's may not be real.", "This is the lowest state found from eight collinear starts. With the two compared states relaxed and with the full k-points, this state lies 1.7 meV per Zr below the state without moments."]}}